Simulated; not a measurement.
{"formula": "C13H11Cl2NO4", "space_group": "P-1", "property": "refractive index and optical absorption", "method": {"name": "r²SCAN+rVV10 by independent particles, moved to HSE06's gap, without excitons, local fields, phonons or spin–orbit coupling", "program": "dft", "known_error": "In our tests on three crystals of molecules or rare-gas atoms the refractive index was 6 to 9% too high, partly because their relaxed cells are denser than the measured ones."}, "notes": ["Local fields, which are strong in a molecule or a molecular ion, would lower the index most along its bonds, and can halve the birefringence, though they hardly changed a carbonate's.", "The onsets rest on HSE06's gap, which is too narrow in such crystals, and leave out excitons, which lower a real edge and so take back much of that error, or reverse it. In our two tests, that gap lay 0.3 and 0.4 eV above the measured edge of absorption.", "Coordinates of k are in the reciprocal axes of the conventional cell."], "caution": "The crystal's structure or ground state is in some doubt; see the notes after the results.", "structure": {"cell": {"a": 4.965, "b": 11.137, "c": 11.502, "alpha": 96.21, "beta": 92.48, "gamma": 91.08}, "sites": [["C", "2i", 0.0064, 0.1596, 0.2385], ["C", "2i", 0.0352, 0.285, 0.2833], ["C", "2i", 0.0463, 0.3316, 0.8651], ["C", "2i", 0.1684, 0.1107, 0.1543], ["C", "2i", 0.2041, 0.3185, 0.7578], ["C", "2i", 0.2575, 0.3624, 0.235], ["C", "2i", 0.2535, 0.8721, 0.3852], ["C", "2i", 0.2782, 0.3838, 0.5731], ["C", "2i", 0.3764, 0.186, 0.1007], ["C", "2i", 0.4038, 0.2342, 0.7398], ["C", "2i", 0.4131, 0.3073, 0.1468], ["C", "2i", 0.4622, 0.7783, 0.3645], ["C", "2i", 0.4707, 0.2985, 0.5505], ["H", "2i", 0.0017, 0.5451, 0.3131], ["H", "2i", 0.0322, 0.7564, 0.1165], ["H", "2i", 0.0987, 0.8434, 0.4415], ["H", "2i", 0.121, 0.6077, 0.1433], ["H", "2i", 0.1608, 0.8946, 0.3031], ["H", "2i", 0.1776, 0.3664, 0.9403], ["H", "2i", 0.2203, 0.4477, 0.5126], ["H", "2i", 0.2924, 0.9789, 0.0547], ["H", "2i", 0.3456, 0.9556, 0.4301], ["H", "2i", 0.426, 0.7064, 0.5309], ["H", "2i", 0.4507, 0.1777, 0.8087], ["O", "2i", 0.1033, 0.6656, 0.6409], ["O", "2i", 0.1543, 0.9961, 0.1137], ["O", "2i", 0.2806, 0.4699, 0.278], ["O", "2i", 0.4996, 0.1336, 0.0187], ["N", "2i", 0.1487, 0.3906, 0.6735], ["Cl", "2i", 0.2374, 0.9271, 0.7045], ["Cl", "2i", 0.3437, 0.6076, 0.9121]], "relaxed_in": "r²SCAN+rVV10", "starting_structure": "a measured one from the Crystallography Open Database"}, "values": {"refractive_index_at_long_wavelengths": 1.84, "electronic_permittivity": 3.4, "refractive_index_at_589_nm": 1.97, "refractive_index_at_589_nm_by_polarisation": {"at 44° from a": 1.66, "at 39° from b": 1.87, "at 52° from b": 2.33}, "birefringence_at_long_wavelengths": 0.489, "birefringence_at_589_nm": 0.665, "abbe_number": null, "onset_of_direct_absorption_at_1_per_μm_eV": 2.38, "onset_above_band_gap_eV": 0.09, "onset_of_direct_absorption_at_10_per_μm_eV": 2.49, "direct_absorption_at_589_nm_per_μm": 0, "efficiency_of_an_ideal_solar_cell_0.5_μm_thick_by_direct_absorption_percent": 7.5}, "ground_state": {"method": "r²SCAN+rVV10", "program": "dft", "energy_above_hull_meV_per_atom": 276, "magnetic_order": "none"}, "notes_on_the_results": {"notes": ["Every transition is moved up by 0.78 eV, which makes the least direct gap 2.38 eV, as in HSE06. The band gap in HSE06 is 2.29 eV, and without phonons nothing is absorbed between the two.", "The transition across r²SCAN+rVV10's least direct gap, at a point near k = (0.32, 0.18, −0.46), is weak: its Kane energy 2|p|²/m is 0.06 eV, as a mean over polarisations. The first transition at that point whose mean Kane energy is 1 eV or more lies 1.10 eV higher.", "Some polarisation reaches 1 per μm at 2.38 eV, and each has done so by 3.73 eV. But they don't all reach it at once until 4.47 eV.", "Up to 9 eV, the mean ε₂, smoothed by 0.1 eV, has 5 peaks, of which the lowest in energy and the most prominent are 0.92 at 2.5 eV, 3.9 at 3.7 eV, 3.4 at 5.4 eV and 5.5 at 6.1 eV.", "The mean index doesn't rise from 656 nm to 486, where it is 1.93 and 1.70, so it has no Abbe number.", "Sunlight (AM1.5G) offers 9.1 mA/cm² above the band gap of 2.29 eV, of which a film 500 nm thick on a mirror, with no reflection at its front, absorbs 4.2 by direct transitions. With only the radiative loss of a perfect absorber with that gap, a film's efficiency would be 7.5%.", "The remaining notes are on the crystal's structure and ground state.", "In our tests on crystals of molecules, so narrow a gap in r²SCAN+rVV10 was typically 25 to 40% narrower than HSE06's, which may itself be too narrow."]}, "run_times": {"this_property": ["HSE06 single point with band energies (62 atoms, 20 k-points, bands at 8 k-points): 60 s on 32 vCPUs (Intel Xeon).", "r²SCAN+rVV10 single point with independent-particle optics (62 atoms, 32 k-points, 258 bands, k·p interpolation between the k-points): 32 s on 16 vCPUs (AMD EPYC).", "r²SCAN+rVV10 single point with independent-particle optics (62 atoms, 32 k-points, 1 k-point for the optics, 81 empty bands): 22 s on 16 vCPUs (AMD EPYC).", "Together these used 46 vCPU-minutes."]}}